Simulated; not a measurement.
{"material": "amorphous Si₀.₉Mg₀.₁O₁.₉ on monolayer WS₂", "family": "amorphous insulators on monolayer channels", "design": {"channel": "WS2", "host": "Si", "guest": "Mg", "share": 0.1, "nitrogen": 0}, "what": "one periodic stack of amorphous Si₀.₉Mg₀.₁O₁.₉ and monolayer WS₂, with two interfaces", "formula": "Mg4W12H8O88S24Si40", "method": "A stack is periodic, with one perfect trigonal prismatic sheet of 12 formula units between the two faces of a film of the insulator. The film was melted and quenched alone by the learned potential PET-MAD, with every mass set to 25 u, and four hydrogens on each face, which extra anions balance (two H₂O in an oxide). Restraints kept it within 21 Å, the anions apart, and each hydrogen on an anion near its face. That potential, with D3's dispersion, laid the sheet on the film and set the stack's height. Then r²SCAN+rVV10 relaxed its atoms for up to about eight steps at Γ, and r²SCAN at one other k-point lined up the sheet and the film's middle by the potentials at their atoms. The insulator's edges are medians over 6 cells of the glass alone, which PET-MAD quenched and r²SCAN relaxed. They are from PBE0 with 1/ε∞ of exact exchange, in one snapshot of PET-MAD's zero-point and 300 K vibrations. The sheet is cut from the 2H crystal, as r²SCAN+rVV10 relaxes that. Its edges are the free sheet's in HSE06, each moved as spin–orbit coupling moves r²SCAN's. The code is our DFT code, but for the crystal, the spin–orbit shifts and the glass's ε∞, which are VASP's.", "check_against_measurements": {"summary": "This method failed its check, against 20 barriers for holes by photoemission on MoS₂ and WS₂ of one or more layers. A change of insulator was 1.31 eV off (root mean square), where 0.5 was allowed and predicting no change gives 1.28. The values were 1.0 eV off, and the worst, one each of TiO₂ and ZnO, 2.5 eV. Three changes of channel on silica were 0.95 eV off, against 0.57. Six conduction edges by internal photoemission were from 0.4 eV too low to 1.4 eV too high. These figures are from before hydrogen was tethered to the anions in the melt. The channel's gap, which the barrier for electrons subtracts, is unchecked, as are the density, the permittivity and the bonds.", "properties": {}}, "caveats": ["The barriers rest on the dipoles of the film's faces, which the potential and the assumed amount of hydrogen set, and the standard errors leave that out. The potential feels no long-range field, and nothing keeps a film unpolarised. So a stack's barriers are for the film's middle, between faces whose own can differ by 2 eV. An insulator that is grown on a sheet may meet it quite differently, and its screening of the sheet's gap isn't included.", "A stack has a gap if r²SCAN gives it over 0.3 eV at its one k-point. The others are averaged in, and the mean is unsound if they are the majority.", "By our own rule, a cell is partly crystallised if its cations' strongest Bragg peak is over half a perfect crystal's. Glassy ones have 0.15 to 0.4 of it, and some lie between.", "The hybrid's gaps of these glasses can miss those of real films by about 2 eV either way. Silica's is 9.9 eV against a measured 8.9 (Afanas'ev and Stesmans, 2000).", "The quick quench leaves defects in some films, such as molecules of water, or silicon with under four anions."], "against_photoemission": "This very pair wasn't compared. In the check's SiO₂ on monolayer WS₂, the barrier for holes is 0.97 eV above one group's measured value. In the check's SiO₂ on multilayer WS₂, the insulator's conduction edge over the channel's valence edge is 0.59 eV above one group's measured value, and the barrier for holes is 0.85 eV above one group's measured value. This design may miss by another amount.", "this_stack": {"electron_barrier_ev": 2.755, "hole_barrier_ev": 4.023, "r2scan_gap_at_one_k_point_ev": 2.493}, "mean_of_all_stacks": {"electron_barrier_ev": 2.472, "hole_barrier_ev": 4.305, "percent_with_a_gap": 100.0}, "partly_crystallised": false, "strongest_bragg_peak_of_the_cations": 0.196, "closest_pair_across_without_hydrogen": {"atoms": "S–O", "angstrom": 2.95}, "hydrogens_on_no_anion": 0, "oxygens_with_two_or_more_hydrogens": 1, "silicons_with_under_four_anions": 0, "quench_ps": 13.8, "structure_from_learned_potential": {"lattice_angstrom": [[10.97, 0.0, 0.0], [-5.485, 9.5, 0.0], [0.0, 0.0, 27.319]], "sites_fractional": [["W", 0.1563, 0.6626, 0.0615], ["S", 0.8244, 0.3307, 0.0047], ["S", 0.8236, 0.3298, 0.1192], ["W", 0.325, 0.9966, 0.061], ["S", 0.9892, 0.6632, 0.0054], ["S", 0.9902, 0.6641, 0.119], ["W", 0.1572, 0.1636, 0.0612], ["S", 0.8236, 0.8299, 0.0043], ["S", 0.8222, 0.8294, 0.1185], ["W", 0.3234, 0.4964, 0.0616], ["S", 0.9903, 0.1631, 0.0044], ["S", 0.9909, 0.1624, 0.1187], ["W", 0.4904, 0.83, 0.0615], ["S", 0.1568, 0.4964, 0.0046], ["S", 0.1574, 0.497, 0.1188], ["W", 0.4904, 0.3293, 0.0612], ["S", 0.1565, 0.9955, 0.0042], ["S", 0.159, 0.9975, 0.1176], ["W", 0.6565, 0.6633, 0.0613], ["S", 0.3237, 0.3302, 0.0042], ["S", 0.3237, 0.3295, 0.1183], ["W", 0.8238, 0.9964, 0.0616], ["S", 0.4896, 0.6632, 0.0045], ["S", 0.4903, 0.6637, 0.1186], ["W", 0.6573, 0.1631, 0.0617], ["S", 0.3232, 0.8286, 0.0043], ["S", 0.3227, 0.8296, 0.1181], ["W", 0.8232, 0.4962, 0.062], ["S", 0.4912, 0.163, 0.004], ["S", 0.4899, 0.1627, 0.1185], ["W", 0.9893, 0.8296, 0.0617], ["S", 0.6578, 0.4972, 0.0044], ["S", 0.6562, 0.4969, 0.1185], ["W", 0.9903, 0.3295, 0.0619], ["S", 0.6574, 0.9964, 0.0045], ["S", 0.657, 0.9962, 0.1188], ["O", 0.2649, 0.2477, 0.4556], ["O", 0.8146, 0.3969, 0.8107], ["Si", 0.0149, 0.0297, 0.2531], ["Si", 0.1939, 0.6256, 0.8706], ["O", 0.6352, 0.1627, 0.6141], ["Si", 0.45, 0.1648, 0.3945], ["Si", 0.482, 0.7604, 0.5607], ["O", 0.3844, 0.6498, 0.3583], ["O", 0.0388, 0.7772, 0.7974], ["Si", 0.6209, 0.6428, 0.4973], ["O", 0.8401, 0.9861, 0.4889], ["O", 0.3829, 0.4304, 0.7722], ["O", 0.3865, 0.8656, 0.317], ["O", 0.9704, 0.9523, 0.3079], ["O", 0.5749, 0.2601, 0.5353], ["Si", 0.9588, 0.0386, 0.3529], ["O", 0.6373, 0.6645, 0.3379], ["Si", 0.1855, 0.236, 0.5838], ["O", 0.741, 0.233, 0.7326], ["O", 0.32, 0.7195, 0.5509], ["Si", 0.0617, 0.0944, 0.7157], ["Si", 0.5006, 0.7596, 0.8767], ["O", 0.3838, 0.251, 0.3631], ["Si", 0.1238, 0.428, 0.657], ["O", 0.8839, 0.9239, 0.3971], ["O", 0.6504, 0.0283, 0.284], ["O", 0.2332, 0.9079, 0.6438], ["O", 0.893, 0.0743, 0.244], ["Si", 0.7239, 0.3566, 0.7589], ["O", 0.2392, 0.7299, 0.8235], ["O", 0.014, 0.8758, 0.5863], ["Si", 0.3248, 0.9359, 0.6952], ["Si", 0.6838, 0.0523, 0.6004], ["O", 0.4673, 0.9263, 0.6876], ["O", 0.1155, 0.1551, 0.3729], ["O", 0.3408, 0.639, 0.8902], ["O", 0.6303, 0.5714, 0.7338], ["O", 0.0493, 0.992, 0.6723], ["Si", 0.3359, 0.3882, 0.4899], ["O", 0.542, 0.0956, 0.378], ["Si", 0.9263, 0.5201, 0.6235], ["Si", 0.8333, 0.1569, 0.7446], ["O", 0.7092, 0.9861, 0.6497], ["O", 0.7026, 0.7317, 0.4453], ["O", 0.878, 0.121, 0.3381], ["O", 0.0561, 0.1361, 0.5485], ["O", 0.9716, 0.419, 0.6535], ["O", 0.249, 0.4642, 0.4725], ["O", 0.2377, 0.1353, 0.6099], ["O", 0.8629, 0.2907, 0.2741], ["Si", 0.9206, 0.1263, 0.5229], ["O", 0.2856, 0.048, 0.4118], ["O", 0.2247, 0.2301, 0.7125], ["O", 0.5167, 0.9071, 0.8955], ["O", 0.6096, 0.546, 0.8295], ["Si", 0.8191, 0.1283, 0.2833], ["O", 0.5799, 0.0796, 0.4712], ["Si", 0.0964, 0.4237, 0.494], ["Si", 0.1845, 0.6043, 0.5795], ["Si", 0.7748, 0.6143, 0.6979], ["O", 0.137, 0.3055, 0.6269], ["O", 0.7054, 0.9918, 0.7448], ["O", 0.7269, 0.6452, 0.5353], ["O", 0.5003, 0.4874, 0.4785], ["O", 0.5475, 0.7461, 0.6979], ["O", 0.79, 0.4819, 0.72], ["Mg", 0.3023, 0.2857, 0.2998], ["O", 0.3931, 0.8472, 0.4146], ["O", 0.9891, 0.9079, 0.2143], ["O", 0.0734, 0.4653, 0.8538], ["O", 0.4107, 0.4714, 0.6749], ["O", 0.115, 0.452, 0.5517], ["O", 0.8455, 0.5712, 0.8959], ["O", 0.9271, 0.4466, 0.3824], ["Si", 0.5349, 0.6313, 0.6582], ["Si", 0.9067, 0.481, 0.4397], ["Si", 0.6171, 0.243, 0.4813], ["O", 0.2333, 0.5782, 0.6325], ["Si", 0.2448, 0.1716, 0.4046], ["Si", 0.4765, 0.6277, 0.3155], ["O", 0.4497, 0.9168, 0.2218], ["O", 0.6655, 0.9478, 0.4141], ["Si", 0.768, 0.9023, 0.4401], ["Si", 0.6315, 0.2989, 0.5924], ["O", 0.9349, 0.2551, 0.7902], ["Si", 0.5005, 0.8898, 0.2742], ["O", 0.8207, 0.1286, 0.565], ["O", 0.0488, 0.5259, 0.4697], ["O", 0.8776, 0.7629, 0.7257], ["O", 0.54, 0.7289, 0.5108], ["Si", 0.3007, 0.4, 0.7208], ["O", 0.0539, 0.629, 0.5874], ["O", 0.9536, 0.1555, 0.7095], ["Si", 0.1385, 0.7164, 0.7776], ["O", 0.3098, 0.3469, 0.5475], ["Si", 0.5466, 0.467, 0.7777], ["O", 0.569, 0.3308, 0.7747], ["Si", 0.9851, 0.6128, 0.3661], ["O", 0.17, 0.1589, 0.2566], ["Mg", 0.3856, 0.223, 0.6666], ["Mg", 0.8347, 0.7134, 0.5933], ["O", 0.5478, 0.7547, 0.8195], ["Si", 0.9413, 0.8382, 0.7768], ["O", 0.5402, 0.3367, 0.6262], ["O", 0.9772, 0.2597, 0.4854], ["Si", 0.6046, 0.9134, 0.697], ["Si", 0.5444, 0.9884, 0.4211], ["O", 0.156, 0.6906, 0.364], ["O", 0.6896, 0.6463, 0.6503], ["O", 0.1783, 0.4384, 0.7132], ["Si", 0.3251, 0.7595, 0.3639], ["O", 0.7953, 0.4246, 0.5881], ["O", 0.1267, 0.6731, 0.9139], ["O", 0.3659, 0.0873, 0.7133], ["O", 0.2247, 0.8015, 0.7306], ["O", 0.9006, 0.6594, 0.3323], ["O", 0.8222, 0.809, 0.8184], ["O", 0.0491, 0.5464, 0.7673], ["O", 0.5164, 0.7504, 0.2744], ["O", 0.5634, 0.926, 0.569], ["O", 0.5298, 0.2716, 0.4389], ["O", 0.6296, 0.7316, 0.8966], ["O", 0.9172, 0.632, 0.4237], ["O", 0.5008, 0.6718, 0.6044], ["Mg", 0.8011, 0.7011, 0.3844], ["O", 0.8926, 0.629, 0.6516], ["Si", 0.1259, 0.9624, 0.626], ["Si", 0.9729, 0.4149, 0.8057], ["O", 0.7781, 0.3596, 0.4691], ["O", 0.404, 0.4768, 0.2932], ["O", 0.0286, 0.0078, 0.7669], ["Si", 0.6654, 0.7121, 0.8386], ["H", 0.0664, 0.9302, 0.1924], ["H", 0.6854, 0.6517, 0.3101], ["H", 0.8518, 0.3158, 0.2413], ["H", 0.3688, 0.8407, 0.2062], ["H", 0.8062, 0.5117, 0.8673], ["H", 0.6055, 0.9897, 0.8885], ["H", 0.767, 0.5554, 0.9161], ["H", 0.0266, 0.6416, 0.9098]]}, "structure_after_r2scan": {"lattice_angstrom": [[10.97, 0.0, 0.0], [-5.485, 9.5, 0.0], [0.0, 0.0, 27.319]], "sites_fractional": [["W", 0.1518, 0.6573, 0.0626], ["S", 0.8195, 0.3251, 0.0056], ["S", 0.8193, 0.3242, 0.1206], ["W", 0.3201, 0.9913, 0.0622], ["S", 0.9844, 0.6577, 0.0061], ["S", 0.9858, 0.6582, 0.1206], ["W", 0.1528, 0.1586, 0.0625], ["S", 0.8192, 0.8246, 0.0051], ["S", 0.8177, 0.824, 0.12], ["W", 0.3191, 0.4913, 0.0627], ["S", 0.9859, 0.1582, 0.0052], ["S", 0.9863, 0.1576, 0.1202], ["W", 0.4862, 0.8247, 0.0627], ["S", 0.1522, 0.4909, 0.0053], ["S", 0.1526, 0.4913, 0.1203], ["W", 0.4855, 0.3242, 0.0625], ["S", 0.1522, 0.9908, 0.0052], ["S", 0.1544, 0.9922, 0.1192], ["W", 0.6523, 0.6582, 0.0625], ["S", 0.3192, 0.325, 0.005], ["S", 0.3193, 0.3247, 0.1201], ["W", 0.8194, 0.9912, 0.0627], ["S", 0.4854, 0.658, 0.0053], ["S", 0.4858, 0.658, 0.1202], ["W", 0.6527, 0.1579, 0.0629], ["S", 0.3192, 0.8237, 0.0051], ["S", 0.3183, 0.8238, 0.1195], ["W", 0.8188, 0.4912, 0.0633], ["S", 0.4866, 0.158, 0.005], ["S", 0.4857, 0.1578, 0.1201], ["W", 0.985, 0.8244, 0.0629], ["S", 0.6528, 0.4914, 0.0053], ["S", 0.6514, 0.4911, 0.1202], ["W", 0.986, 0.3245, 0.0629], ["S", 0.6531, 0.9917, 0.0054], ["S", 0.6531, 0.9913, 0.1203], ["O", 0.2702, 0.2492, 0.4551], ["O", 0.8144, 0.3978, 0.8087], ["Si", 0.0136, 0.0269, 0.2544], ["Si", 0.195, 0.6254, 0.8698], ["O", 0.6317, 0.1628, 0.6131], ["Si", 0.4533, 0.1661, 0.3938], ["Si", 0.483, 0.7616, 0.5606], ["O", 0.3858, 0.6523, 0.3584], ["O", 0.0416, 0.779, 0.797], ["Si", 0.6216, 0.6437, 0.4973], ["O", 0.8382, 0.9874, 0.4899], ["O", 0.3837, 0.4306, 0.7716], ["O", 0.386, 0.8676, 0.3181], ["O", 0.9682, 0.952, 0.3096], ["O", 0.5748, 0.2637, 0.5346], ["Si", 0.9598, 0.0414, 0.354], ["O", 0.6426, 0.6792, 0.3367], ["Si", 0.1864, 0.2371, 0.5834], ["O", 0.7414, 0.2324, 0.731], ["O", 0.3213, 0.7229, 0.5514], ["Si", 0.0624, 0.0941, 0.715], ["Si", 0.5004, 0.7568, 0.8756], ["O", 0.3858, 0.2503, 0.3618], ["Si", 0.1242, 0.4285, 0.6568], ["O", 0.8849, 0.9264, 0.3982], ["O", 0.6514, 0.0233, 0.2875], ["O", 0.2349, 0.9084, 0.6428], ["O", 0.8934, 0.0736, 0.2453], ["Si", 0.7228, 0.3554, 0.7572], ["O", 0.2407, 0.7292, 0.8224], ["O", 0.0165, 0.8779, 0.5852], ["Si", 0.3253, 0.9359, 0.6945], ["Si", 0.6846, 0.0555, 0.6001], ["O", 0.4685, 0.9272, 0.6869], ["O", 0.1157, 0.1547, 0.3746], ["O", 0.3406, 0.6346, 0.8882], ["O", 0.6304, 0.5716, 0.7331], ["O", 0.0507, 0.9923, 0.6715], ["Si", 0.3382, 0.3888, 0.4895], ["O", 0.5457, 0.0969, 0.3777], ["Si", 0.9263, 0.5203, 0.6233], ["Si", 0.8346, 0.1576, 0.7437], ["O", 0.7112, 0.9904, 0.6494], ["O", 0.7038, 0.7329, 0.4456], ["O", 0.8815, 0.1261, 0.339], ["O", 0.0562, 0.1372, 0.5484], ["O", 0.9718, 0.419, 0.653], ["O", 0.2514, 0.4647, 0.4716], ["O", 0.2391, 0.1367, 0.6095], ["O", 0.8556, 0.2872, 0.2733], ["Si", 0.9212, 0.1295, 0.523], ["O", 0.2901, 0.0499, 0.4119], ["O", 0.2253, 0.2306, 0.7119], ["O", 0.5129, 0.9023, 0.8944], ["O", 0.6112, 0.5444, 0.8287], ["Si", 0.8189, 0.1277, 0.2842], ["O", 0.582, 0.0829, 0.4711], ["Si", 0.0994, 0.4257, 0.4932], ["Si", 0.1854, 0.6057, 0.5793], ["Si", 0.775, 0.6143, 0.6974], ["O", 0.1382, 0.307, 0.6264], ["O", 0.7069, 0.9924, 0.7446], ["O", 0.7283, 0.6478, 0.5354], ["O", 0.5028, 0.488, 0.4784], ["O", 0.5507, 0.7486, 0.6972], ["O", 0.7869, 0.4782, 0.7173], ["Mg", 0.3135, 0.2863, 0.2963], ["O", 0.3943, 0.8491, 0.4154], ["O", 0.9862, 0.9012, 0.2175], ["O", 0.0725, 0.466, 0.8524], ["O", 0.4107, 0.4731, 0.6745], ["O", 0.1192, 0.4547, 0.551], ["O", 0.8499, 0.5862, 0.8929], ["O", 0.9266, 0.4485, 0.3824], ["Si", 0.5363, 0.6324, 0.6579], ["Si", 0.9084, 0.4831, 0.4398], ["Si", 0.6189, 0.2463, 0.4809], ["O", 0.2332, 0.5793, 0.6325], ["Si", 0.248, 0.1724, 0.4042], ["Si", 0.4776, 0.6317, 0.3151], ["O", 0.4526, 0.9313, 0.224], ["O", 0.6657, 0.9477, 0.4144], ["Si", 0.7685, 0.9034, 0.4408], ["Si", 0.6304, 0.3008, 0.5919], ["O", 0.9361, 0.257, 0.7888], ["Si", 0.499, 0.8919, 0.2748], ["O", 0.8225, 0.1349, 0.565], ["O", 0.0519, 0.5277, 0.4688], ["O", 0.8786, 0.7619, 0.7254], ["O", 0.5386, 0.7278, 0.5105], ["Si", 0.3011, 0.4006, 0.7205], ["O", 0.053, 0.6277, 0.5865], ["O", 0.9544, 0.1554, 0.7084], ["Si", 0.1401, 0.7174, 0.7769], ["O", 0.3108, 0.3478, 0.5471], ["Si", 0.5472, 0.4667, 0.777], ["O", 0.5677, 0.3292, 0.7728], ["Si", 0.9858, 0.6155, 0.3667], ["O", 0.1691, 0.1555, 0.2578], ["Mg", 0.3867, 0.2242, 0.6665], ["Mg", 0.8376, 0.7153, 0.593], ["O", 0.5488, 0.7522, 0.8184], ["Si", 0.9422, 0.8379, 0.7767], ["O", 0.5395, 0.3392, 0.6256], ["O", 0.9791, 0.2616, 0.485], ["Si", 0.6062, 0.9155, 0.6966], ["Si", 0.546, 0.9901, 0.4212], ["O", 0.1566, 0.6916, 0.3654], ["O", 0.6906, 0.6465, 0.6498], ["O", 0.1778, 0.4377, 0.713], ["Si", 0.3257, 0.7611, 0.3647], ["O", 0.7949, 0.425, 0.5879], ["O", 0.1299, 0.6736, 0.9133], ["O", 0.3657, 0.0872, 0.7126], ["O", 0.2254, 0.8016, 0.7295], ["O", 0.9024, 0.6631, 0.3328], ["O", 0.8232, 0.8081, 0.8181], ["O", 0.0488, 0.5478, 0.7656], ["O", 0.5079, 0.7484, 0.2728], ["O", 0.568, 0.9275, 0.5682], ["O", 0.5352, 0.2756, 0.4374], ["O", 0.6291, 0.7293, 0.8958], ["O", 0.9178, 0.6338, 0.4241], ["O", 0.5013, 0.6724, 0.6041], ["Mg", 0.8018, 0.7045, 0.3841], ["O", 0.8955, 0.6316, 0.6511], ["Si", 0.1281, 0.9635, 0.6253], ["Si", 0.973, 0.4168, 0.8043], ["O", 0.7811, 0.3623, 0.4699], ["O", 0.4094, 0.4787, 0.2948], ["O", 0.0285, 0.0076, 0.7661], ["Si", 0.6663, 0.7104, 0.8384], ["H", 0.0598, 0.9204, 0.1942], ["H", 0.6955, 0.678, 0.3082], ["H", 0.8621, 0.3169, 0.2399], ["H", 0.3758, 0.8618, 0.2047], ["H", 0.8102, 0.5203, 0.8659], ["H", 0.6021, 0.9872, 0.891], ["H", 0.7755, 0.5542, 0.9168], ["H", 0.0316, 0.6487, 0.9088]]}, "definitions": "The barrier for holes is the channel's valence edge less the insulator's, and that for electrons is the insulator's conduction edge less the channel's. By our own rule, the glass's valence edge passes over one filled level for every 20 anions, which in oxides usually puts it 0.2 to 0.7 eV under the highest, and with nitrogen can put it further. Its conduction edge passes over up to as many empty levels that are spread over fewer than ten atoms.", "run_times": ["r²SCAN and HSE06 on the channel in our DFT code, 2 runs (3 to 12 atoms): 22 to 28 s each on 16 vCPUs (AMD EPYC, Intel Xeon).", "melt, quench and vibrations of the glass with PET-MAD, 6 runs (116 atoms): 1,085 to 1,237 s each on 4 vCPUs (Intel Xeon).", "r²SCAN relaxation of the glass in our DFT code, 6 runs (116 atoms): 180 to 485 s each on 16 vCPUs (AMD EPYC, Intel Xeon).", "levels of the glass in our DFT code, once with HSE06 and twice with dielectric-dependent PBE0, 6 runs (116 atoms): 208 to 313 s each on 16 vCPUs (AMD EPYC).", "melt and quench of the film with PET-MAD, 16 runs (140 atoms): 2,086 to 3,187 s each on 4 vCPUs (AMD EPYC).", "relaxation of the sheet on the film with PET-MAD and D3, 16 runs (176 atoms): 417 to 777 s each on 4 vCPUs (AMD EPYC).", "r²SCAN+rVV10 relaxation of the stack in our DFT code, 16 runs (176 atoms): 68 to 147 s each on 16 vCPUs (AMD EPYC, Intel Xeon)."]}